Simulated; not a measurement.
{"formula": "Nb12MoO33", "space_group": "P1", "property": "refractive index and optical absorption", "method": {"name": "r²SCAN by independent particles, moved to HSE06's gap, without excitons, local fields, phonons or spin–orbit coupling", "program": "dft", "known_error": "In our tests on 54 crystals with direct gaps over 1.2 eV, it missed the refractive index measured below the gap by 3% on average, while Abbe numbers were about a quarter too high, and absorption near the edge was often only half the measured."}, "notes": ["The onsets share the error of HSE06's gap. In our tests on 25 oxides of early transition metals to which it gave 2 to 4 eV, HSE06 missed the measured gap, mostly an edge of absorption, by 0.4 eV on average, and was usually too wide.", "The remaining notes are on the crystal's structure and ground state.", "The gap in r²SCAN is typically 20 to 30% too narrow, by our tests."], "values": {"refractive_index_at_long_wavelengths": 2.2, "electronic_permittivity": 4.83, "refractive_index_at_589_nm": 2.28, "refractive_index_at_589_nm_by_polarisation": {"at 7° from a": 2.25, "at 21° from b": 2.27, "at 13° from c": 2.32}, "birefringence_at_long_wavelengths": 0.06, "birefringence_at_589_nm": 0.067, "abbe_number": 20, "onset_of_direct_absorption_at_1_per_μm_eV": 4.08, "onset_above_band_gap_eV": 0.65, "onset_of_direct_absorption_at_10_per_μm_eV": 4.48, "direct_absorption_at_589_nm_per_μm": 0, "efficiency_of_an_ideal_solar_cell_0.5_μm_thick_by_direct_absorption_percent": 0.1}, "structure": {"cell": {"a": 3.822, "b": 11.373, "c": 15.068, "alpha": 83.55, "beta": 82.77, "gamma": 80.34}, "sites": [["Nb", "1a", 0, 0, 0], ["Nb", "1a", 0.0145, 0.2375, 0.6678], ["Nb", "1a", 0.0901, 0.4723, 0.3324], ["Nb", "1a", 0.1669, 0.9077, 0.7603], ["Nb", "1a", 0.2147, 0.1429, 0.4242], ["Nb", "1a", 0.3398, 0.8138, 0.5188], ["Nb", "1a", 0.6001, 0.7538, 0.0548], ["Nb", "1a", 0.7091, 0.4247, 0.1494], ["Nb", "1a", 0.7624, 0.66, 0.8134], ["Nb", "1a", 0.8244, 0.0953, 0.2413], ["Nb", "1a", 0.9137, 0.3302, 0.9059], ["Nb", "1a", 0.9329, 0.5676, 0.5737], ["Mo", "1a", 0.2133, 0.7838, 0.2868], ["O", "1a", 0.0124, 0.5293, 0.4425], ["O", "1a", 0.0357, 0.6541, 0.2727], ["O", "1a", 0.0713, 0.8041, 0.0556], ["O", "1a", 0.0872, 0.9426, 0.883], ["O", "1a", 0.1118, 0.063, 0.7119], ["O", "1a", 0.1369, 0.1846, 0.5365], ["O", "1a", 0.1607, 0.3093, 0.3679], ["O", "1a", 0.186, 0.4379, 0.1839], ["O", "1a", 0.2427, 0.7079, 0.8065], ["O", "1a", 0.2588, 0.8481, 0.6356], ["O", "1a", 0.2863, 0.9663, 0.4627], ["O", "1a", 0.3126, 0.0914, 0.2777], ["O", "1a", 0.3799, 0.3329, 0.918], ["O", "1a", 0.417, 0.6125, 0.5575], ["O", "1a", 0.4318, 0.7525, 0.3849], ["O", "1a", 0.4981, 0.8151, 0.1888], ["O", "1a", 0.5147, 0.9551, 0.0162], ["O", "1a", 0.5484, 0.2347, 0.6557], ["O", "1a", 0.6109, 0.4762, 0.2959], ["O", "1a", 0.6429, 0.6013, 0.1109], ["O", "1a", 0.6713, 0.7195, 0.938], ["O", "1a", 0.6868, 0.8597, 0.7672], ["O", "1a", 0.7386, 0.1297, 0.3897], ["O", "1a", 0.7663, 0.2583, 0.2058], ["O", "1a", 0.7888, 0.383, 0.0371], ["O", "1a", 0.8172, 0.5047, 0.8618], ["O", "1a", 0.8427, 0.625, 0.6906], ["O", "1a", 0.8617, 0.7635, 0.518], ["O", "1a", 0.8921, 0.9135, 0.3009], ["O", "1a", 0.9134, 0.0383, 0.1312], ["O", "1a", 0.9413, 0.1583, 0.9605], ["O", "1a", 0.9638, 0.2838, 0.7869], ["O", "1a", 0.9897, 0.4093, 0.6131]], "relaxed_in": "r²SCAN", "starting_structure": "a guess, made by putting other elements into another crystal's structure, and relaxing or resizing it with learned potentials"}, "ground_state": {"method": "r²SCAN", "program": "dft", "energy_above_hull_meV_per_atom": 0, "magnetic_order": "none"}, "notes_on_the_results": {"notes": ["Every transition is moved up by 0.93 eV, which makes the least direct gap 3.57 eV, as in HSE06. The band gap in HSE06 is 3.43 eV, and without phonons nothing is absorbed between the two.", "The transition across r²SCAN's least direct gap, at Γ, is forbidden or nearly so: its Kane energy 2|p|²/m is under 0.01 eV. The first transition at that point whose mean Kane energy is 1 eV or more lies 0.98 eV higher.", "Direct absorption that is under 1 per μm, but can still matter in a thick piece, begins at the least direct gap of 3.57 eV.", "Some polarisation reaches 1 per μm at 4.04 eV, and at 4.18 eV all of them do, a spread of 0.13 eV. The first polarisation lies at 20° from c and the last nearly perpendicular to the ac plane, 80° apart.", "Up to 11 eV, the mean ε₂, smoothed, has peaks of 7.5 at 5.4 eV, 8.3 at 6.2 eV and 4.6 at 9.7 eV."]}, "run_times": {"this_property": ["HSE06 single point with band energies (46 atoms, 20 k-points, bands at 7 k-points): 2.5 min on 32 vCPUs (AMD EPYC).", "r²SCAN single point with independent-particle optics, 2 runs (46 atoms, 28 k-points): 63 s (1 k-point for the optics, 137 empty bands) and 70 min (202 empty bands) on 16 vCPUs (AMD EPYC).", "Together these used 20 vCPU-hours."]}}